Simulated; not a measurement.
{"formula": "FeBO3", "space_group": "Pnma", "property": "effective masses", "method": {"name": "r²SCAN+U without spin–orbit coupling or phonons, as the bare bands' conductivity masses, averaged over each edge's carriers at 300 K", "program": "The DFT code and BoltzTraP2 26.3.1"}, "notes": ["A carrier's mass is the harmonic mean over directions.", "The distance to the next band is the least at one k-point, among the states within 0.1 eV of the edge.", "The moments are held in their order, which a real crystal may have lost at 300 K. Another order, even of nearly the same energy, can halve or double a heavy mass.", "These masses can depend strongly on the U, and with the same U two codes differed by a quarter in one of our tests. Real carriers in such a crystal may hop as small polarons, which are left out.", "Coordinates of k are in the reciprocal axes of the conventional cell.", "The remaining notes are on the crystal's structure and ground state.", "In our tests on oxides, the gap in r²SCAN with a U missed measured ones by 0.5 eV on average, and was about as often too wide as too narrow.", "r²SCAN+U can choose the wrong magnetic order, or give one to a crystal that really has none."], "caution": "Some of these results are doubtful; see the notes after them.", "values": {"electron_mass_mₑ": 16, "electron_masses_by_direction_mₑ": {"along c": 10, "along b": 20, "along a": 26}, "electron_density_of_states_mass_mₑ": 18, "effective_density_of_conduction_states_at_300_K_per_cm3": 1.9e+21, "conduction_bottom_at": "zone-boundary point k = (0, 0.5, 0.5)", "distance_to_the_next_conduction_band_of_its_spin_eV": 0.0, "hole_mass_mₑ": 1.5, "hole_masses_by_direction_mₑ": {"along b": 0.98, "along c": 1.6, "along a": 2.5}, "hole_density_of_states_mass_mₑ": 1.8, "effective_density_of_valence_states_at_300_K_per_cm3": 6e+19, "valence_top_at": "zone-boundary point k = (0, 0.5, 0.5)", "distance_to_the_next_valence_band_of_its_spin_eV": 0.0}, "structure": {"cell": {"a": 5.654, "b": 7.479, "c": 4.39}, "sites": [["Fe", "4a", 0, 0, 0], ["B", "4c", 0.1303, 0.25, 0.4954], ["O", "4c", 0.0373, 0.25, 0.2081], ["O", "8d", 0.1854, 0.0926, 0.6444]], "relaxed_in": "r²SCAN+U (U = 2.5 eV on Fe)", "starting_structure": "a calculated one from the Open Quantum Materials Database"}, "ground_state": {"method": "r²SCAN+U", "program": "dft", "energy_above_hull_meV_per_atom": 38, "magnetic_order": "antiferromagnetic"}, "notes_on_the_results": {"notes": ["The remaining notes are on the crystal's structure and ground state.", "The crystal lies 38 meV per atom above another structure of this formula, a measured one (COD 1511131) in space group R-3c."], "on_the_method": {"known_error": "We have no test on magnets or on bands as narrow as its electrons', whose masses depend strongly on the functional and the U, and whose real carriers often hop as small polarons."}}, "run_times": {"this_property": ["r²SCAN+U single point with band energies, 5 runs (20 atoms, 210 k-points, spin-polarised): from 23 s (bands at 87 k-points) to 42 s (bands at 320 k-points) on 16 vCPUs (AMD EPYC), summing to 2.6 min.", "BoltzTraP2, band interpolation and Boltzmann transport (20 atoms, 20 bands, 594 irreducible k-points): 12 s on 4 vCPUs (AMD EPYC).", "Together these used 42 vCPU-minutes."]}}